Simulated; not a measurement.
{"formula": "NiAl3", "space_group": "Pnma", "property": "lattice thermal conductivity", "of": {"temperature_K": 600}, "method": {"name": "the phonons' Boltzmann equation with three-phonon, four-phonon and isotope scattering but none by electrons, and wave-like tunnelling between branches, on forces from r²SCAN", "program": "The DFT code, phono3py 4.13 and FourPhonon 1.3, with our own scripts for the force constants", "known_error": "In our test on six metals, against the lattice's part in published calculations that have the electrons' scattering, three came within 15% and three were about 2 to 4 times too high, and four carbides and nitrides that we checked for their high values were 4 to 9 times too high."}, "notes": ["The conductivity is a mean over directions, for the perfect lattice as it is at 0 K, whether or not that survives to this temperature.", "The force constants were fitted to the forces in 86 randomly displaced supercells, without the long-range forces of Born charges, which need a gap.", "In r²SCAN the crystal has no gap, or one of under 0.1 eV. Heat that electrons carry, which is most of a good metal's, is left out, and so is their scattering of phonons. In our test, InAs, InSb and black phosphorus, whose calculated gaps are under 0.1 eV, came within 13% of their measured conductivities. Cu, TiC and θ-TaN came within 15% of the lattice's part in published calculations that have that scattering, but W was 4 times as high. Al was about 2 to 3.5 times as high as published even without it.", "The strongest bonds set the cubic forces' share, which says little of a loosely held atom.", "The carriers' medians are weighted by the heat that each mode carries, and that of the free path needn't be the product of the other two. These medians follow whichever modes still carry the heat, so more scattering can raise them.", "Branches are counted from the lowest at each wavevector.", "The phonons' mesh has 441 wavevectors, and a listed mode's share of the heat is that of all its equivalent wavevectors together. The modes nearest Γ also stand for the longer waves that the mesh misses, so their shares, and those of the lowest frequencies, depend on the mesh.", "Tunnelling between branches is in the conductivity, and is left out of the shares of the heat and of the medians. Tunnelling isn't calculated again for any figure in grains, with one isotope or without four-phonon scattering.", "The grains' walls are taken to scatter every phonon.", "The heat capacity and the diffusivity too are the vibrations' alone.", "The supercells' electrons are smeared by 0.2 eV, which weakens any anomaly that comes from the Fermi surface.", "Wavevectors q are in the reciprocal axes of the conventional cell."], "structure": {"cell": {"a": 6.587, "b": 7.306, "c": 4.761}, "sites": [["Ni", "4c", 0.1297, 0.25, 0.0559], ["Al", "4c", 0.4902, 0.25, 0.9159], ["Al", "8d", 0.1707, 0.5568, 0.8657]], "relaxed_in": "r²SCAN", "starting_structure": "a calculated one from the Materials Project"}, "values": {"conductivity_W_per_m_K": 2.9, "conductivity_by_axis_W_per_m_K": {"a": 2.8, "b": 3.3, "c": 2.7}, "isotopically_pure_conductivity_W_per_m_K": 2.9, "conductivity_in_100_nm_grains_W_per_m_K": 2.4, "lattice_thermal_diffusivity_mm2_per_s": 1.0, "isochoric_heat_capacity_MJ_per_m3_K": 2.8, "heat_carriers": {"median_free_path_nm": 12, "median_speed_km_per_s": 3.8, "median_lifetime_ps": 3.2, "percent_of_heat_capacity_that_carries_half_the_heat": 0.67}, "frequency_below_which_heat_is_carried_cm-1": {"50%": 79, "90%": 206}, "percent_of_heat_by_frequency_cm-1": {"0 to 50": 23, "50 to 100": 40, "100 to 150": 16, "150 to 200": 9, "200 to 250": 6, "250 to 300": 2, "over 300": 3}, "percent_of_heat_by_branch": {"1": 21, "2": 23, "3": 28, "4": 2, "5": 1, "6": 1, "7 to 48": 23}, "modes_that_carry_the_most_heat": [{"branch": 3, "at": "q = (0, 1/7, 0)", "equivalent_wavevectors": 2, "frequency_cm-1": 49, "speed_km_per_s": 7.4, "lifetime_ps": 15, "percent_of_heat": 4.4}, {"branch": 3, "at": "q = (1/7, 0, 0)", "equivalent_wavevectors": 2, "frequency_cm-1": 50, "speed_km_per_s": 6.8, "lifetime_ps": 14, "percent_of_heat": 3.9}, {"branch": 3, "at": "q = (1/7, 1/7, 1/9)", "equivalent_wavevectors": 8, "frequency_cm-1": 91, "speed_km_per_s": 6.7, "lifetime_ps": 3.6, "percent_of_heat": 3.0}, {"branch": 3, "at": "q = (1/7, 1/7, 0)", "equivalent_wavevectors": 4, "frequency_cm-1": 70, "speed_km_per_s": 6.9, "lifetime_ps": 6.0, "percent_of_heat": 2.9}, {"branch": 3, "at": "q = (1/7, 0, 1/9)", "equivalent_wavevectors": 4, "frequency_cm-1": 78, "speed_km_per_s": 7.0, "lifetime_ps": 4.8, "percent_of_heat": 2.5}, {"branch": 3, "at": "q = (0, 1/7, 1/9)", "equivalent_wavevectors": 4, "frequency_cm-1": 75, "speed_km_per_s": 6.9, "lifetime_ps": 4.8, "percent_of_heat": 2.5}, {"branch": 3, "at": "q = (0, 0, 1/9)", "equivalent_wavevectors": 2, "frequency_cm-1": 55, "speed_km_per_s": 6.7, "lifetime_ps": 7.6, "percent_of_heat": 2.3}, {"branch": 2, "at": "q = (1/7, 1/7, 1/9)", "equivalent_wavevectors": 8, "frequency_cm-1": 53, "speed_km_per_s": 4.1, "lifetime_ps": 5.9, "percent_of_heat": 1.9}], "heat_capacity_weighted_anharmonic_linewidth_percent_of_frequency": 3.3, "cubic_forces_at_classical_thermal_displacements_percent_of_harmonic": 24, "four_phonon_percent_of_heat_carrying_phonons_scattering": 9, "tunnelling_percent_of_conductivity": 15}, "ground_state": {"method": "r²SCAN", "program": "dft", "energy_above_hull_meV_per_atom": 0, "magnetic_order": "none"}, "notes_on_the_results": {"notes": ["The conductivity would be 9% higher without four-phonon scattering, and unchanged in the relaxation-time approximation.", "Our own correction for the longest sound waves, which phono3py's mesh samples poorly, gives 13% of the conductivity.", "A separate calculation of its harmonic spectrum, by frozen waves, found no imaginary mode at its own wavevectors."]}, "run_times": {"this_property": ["Drawing of randomly displaced supercells: 2 s on 4 vCPUs (Intel Xeon).", "r²SCAN single point, 90 runs: from 21 s (48 atoms, 24 k-points) to 4.4 min (80 atoms, 3×3×3 k-mesh) on 16 vCPUs, summing to 1.8 h.", "phono3py and FourPhonon, phonon Boltzmann transport with three-phonon scattering and randomly sampled four-phonon processes, after a fit of force constants to given forces (16 atoms, 441 three-phonon q-points): 3.1 min on 16 vCPUs (AMD EPYC).", "Together these used 30 vCPU-hours."]}}